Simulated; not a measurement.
{"material": "amorphous Hf₅₁Al₂₄Sr₁₆Ti₉ oxide", "family": "amorphous high-κ oxides", "design": {"base": "Hf", "second": "Al", "second_percent": 24, "third": "Sr", "third_percent": 16, "fourth": "Ti", "fourth_percent": 9, "nitrogen": 0}, "nominal_atomic_percent": {"Al": 8.82, "Hf": 18.75, "O": 63.24, "Sr": 5.88, "Ti": 3.31}, "method": "One cell of this glass, which learned potentials quenched from the melt and DFT then relaxed. One cell's values scatter about the glass's. Springs kept the hot anions from pairing. So fast a quench leaves more disorder than a real glass has, and the composition may really crystallise or unmix. VASP then calculated the cells in r²SCAN+rVV10 at one k-point, without spin. A cell counts as relaxed if no force is over 0.15 eV/Å. A learned potential proposes how the ions follow a strain or a field, and directions in which it slides are pinned. That can leave one cell's modulus a fifth too high. The moduli are Voigt's averages, an upper bound. Neighbours are counted within 1.32 times the cation's usual distance to its three nearest anions, and their means are over the cations. The mean bond length averages each kind of bond's median. The formation energy is from the elements' crystals and molecules, whose runs had their own cutoff and k-meshes, with no correction. The electrons' responses are plain r²SCAN's. The spectrum is of independent electrons on a finer mesh, with the empty bands raised by HSE06's shift. Tauc's line is fitted where α is 30,000 to 200,000 per cm, and no gap is given where it ends well below the cells' lowest transitions. The index is at 633 nm, from ε∞ in a finite field, with that spectrum's dispersion.", "check_against_measurements": {"summary": "Against measurements on dense films and bulk glasses of oxides and oxynitrides, this method's mean error, and its root-mean-square error in a change, were: density 1% low and 5% (45 cases); Young's modulus 18% low and 21% (29 cases); index 1% high and 3% (34 cases); dielectric constant κ 3% low and 37% (76 cases); Tauc gap 13% low and 23% (31 cases, and 1 with no value). Over amorphous materials of all sorts, they were 1% high and 2% for 50 bond lengths, and 1% high and 13% for 53 coordination numbers. No formation energy or thermal conductivity was compared.", "properties": {"density": {"bar": "met", "least_change_taken_as_resolved": "12%"}, "Young's modulus": {"bar": "missed, with an error in a change of 21% (23% among films), against a bar of 11% and 64% for predicting no change", "least_change_taken_as_resolved": "26%"}, "refractive index": {"bar": "missed, with an error in a change of 4.1% among films, against a bar of 3.5% and 19% for predicting no change", "least_change_taken_as_resolved": "7%"}, "dielectric constant κ": {"bar": "missed, with an error in a change of 37% (45% among films), against a bar of 15% and 90% for predicting no change", "least_change_taken_as_resolved": "57%"}, "Tauc gap": {"bar": "missed, with an error in a change of 23%, against a bar of 9% and 39% for predicting no change", "least_change_taken_as_resolved": "26%"}, "mean bond length": {"bar": "missed, with an error in a change of 2.7% among films, against a bar of 2% and 22% for predicting no change", "least_change_taken_as_resolved": "4%"}, "mean coordination number": {"bar": "missed, with an error in a change of 13% (15% among films), against a bar of 10% and 69% for predicting no change", "least_change_taken_as_resolved": "17%"}}}, "atoms_in_the_cell": {"Al": 8, "Hf": 19, "O": 62, "Sr": 6, "Ti": 3}, "density_g_per_cm3": 6.936, "youngs_modulus_gpa": 114.891, "mean_coordination": 5.889, "mean_bond_length_angstrom": 2.131, "formation_energy_ev_per_atom": -3.526, "static_dielectric_constant": 14.794, "refractive_index": 1.964, "tauc_gap_ev": 4.838, "bulk_modulus_gpa": 88.233, "shear_modulus_gpa": 44.775, "electronic_dielectric_constant": 3.751, "hse06_gap_between_levels_at_gamma_ev": 4.943, "failures": [], "structure_from_the_learned_potential": {"cubic_cell_side_angstrom": 10.844, "positions_angstrom": {"Al": [[3.932, 9.995, 0.981], [7.47, 4.572, 5.216], [0.454, 3.222, 8.065], [3.21, 8.857, 5.916], [9.92, 5.29, 7.073], [9.155, 9.732, 9.693], [2.213, 0.13, 3.975], [6.006, 3.665, 7.527]], "Hf": [[2.338, 6.233, 7.32], [1.548, 1.02, 1.398], [9.6, 0.741, 3.74], [5.627, 6.753, 7.766], [9.717, 2.156, 10.592], [3.698, 6.392, 10.506], [4.574, 4.64, 4.89], [8.034, 9.326, 6.271], [3.55, 1.445, 6.532], [0.225, 9.438, 6.564], [4.9, 2.262, 10.333], [2.728, 3.949, 1.454], [8.595, 1.816, 7.742], [6.422, 7.769, 0.483], [5.641, 8.059, 3.525], [1.645, 1.09, 9.133], [1.486, 8.952, 10.117], [9.801, 6.443, 4.384], [9.851, 3.791, 2.511]], "O": [[4.598, 3.196, 6.494], [2.492, 10.637, 10.688], [6.864, 8.339, 7.542], [3.906, 5.69, 8.534], [6.494, 4.951, 8.743], [0.729, 3.023, 9.858], [0.245, 5.203, 3.255], [5.055, 0.239, 10.843], [8.444, 4.944, 3.571], [10.476, 1.468, 8.338], [0.854, 4.988, 8.038], [0.677, 0.401, 3.103], [9.395, 4.205, 0.506], [9.099, 10.092, 2.36], [3.032, 10.728, 2.4], [5.073, 0.952, 5.124], [9.216, 5.789, 8.682], [9.704, 8.245, 5.553], [2.528, 1.608, 4.815], [8.52, 0.584, 9.734], [6.344, 2.63, 0.71], [3.657, 4.146, 3.136], [8.569, 5.729, 5.955], [3.773, 10.288, 6.803], [5.225, 7.702, 9.659], [4.167, 4.333, 0.027], [7.436, 3.077, 6.461], [1.236, 10.063, 8.406], [9.941, 2.639, 4.155], [3.582, 1.348, 8.719], [0.971, 2.959, 1.909], [4.948, 6.634, 1.298], [9.931, 3.49, 6.978], [6.296, 3.474, 4.298], [3.826, 8.451, 4.245], [7.386, 0.416, 6.748], [0.239, 0.607, 10.796], [10.377, 7.646, 2.698], [8.484, 3.126, 9.254], [7.57, 7.735, 2.282], [6.029, 5.23, 6.34], [5.574, 6.121, 3.959], [2.124, 5.773, 0.912], [5.416, 9.212, 1.759], [9.466, 9.394, 7.981], [9.824, 10.824, 5.604], [6.852, 8.91, 4.773], [3.073, 2.122, 0.64], [7.568, 0.937, 3.863], [2.957, 8.39, 0.644], [7.473, 6.073, 0.166], [4.134, 7.533, 6.773], [1.986, 7.195, 9.355], [1.768, 2.312, 7.309], [7.928, 9.045, 10.794], [6.03, 2.237, 8.617], [9.286, 1.868, 1.71], [1.671, 7.999, 6.687], [2.866, 5.284, 5.642], [1.729, 9.791, 5.136], [0.213, 5.888, 5.803], [10.421, 8.702, 10.72]], "Sr": [[5.522, 10.352, 8.496], [7.056, 0.453, 1.428], [0.213, 5.696, 10.318], [1.141, 3.594, 5.03], [6.285, 4.654, 1.975], [2.063, 7.277, 2.883]], "Ti": [[8.045, 4.916, 9.73], [9.156, 8.511, 1.668], [6.597, 1.7, 5.15]]}}, "structure_relaxed_by_dft": {"cubic_cell_side_angstrom": 10.804, "positions_angstrom": {"Al": [[3.902, 9.961, 0.998], [7.455, 4.539, 5.176], [0.452, 3.213, 8.058], [3.21, 8.849, 5.921], [9.896, 5.277, 7.046], [9.121, 9.703, 9.67], [2.251, 0.181, 3.988], [6.009, 3.635, 7.479]], "Hf": [[2.322, 6.225, 7.26], [1.488, 1.0, 1.43], [9.554, 0.75, 3.742], [5.606, 6.701, 7.715], [9.642, 2.161, 10.535], [3.686, 6.368, 10.445], [4.551, 4.559, 4.833], [8.014, 9.277, 6.249], [3.548, 1.41, 6.538], [0.248, 9.476, 6.581], [4.883, 2.26, 10.254], [2.706, 3.901, 1.383], [8.61, 1.778, 7.656], [6.391, 7.742, 0.482], [5.592, 8.019, 3.511], [1.702, 1.158, 9.208], [1.474, 8.92, 10.073], [9.76, 6.452, 4.369], [9.802, 3.785, 2.507]], "O": [[4.605, 3.148, 6.462], [2.459, 10.567, 10.714], [6.858, 8.27, 7.518], [3.883, 5.643, 8.484], [6.459, 4.922, 8.691], [0.67, 3.092, 9.862], [0.236, 5.199, 3.246], [5.011, 0.256, 0.03], [8.398, 4.942, 3.545], [10.467, 1.49, 8.373], [0.845, 4.98, 8.003], [0.677, 0.37, 3.155], [9.314, 4.188, 0.508], [9.077, 10.056, 2.354], [3.057, 10.771, 2.406], [5.018, 0.917, 5.058], [9.17, 5.763, 8.641], [9.696, 8.273, 5.508], [2.533, 1.672, 4.816], [8.466, 0.581, 9.671], [6.356, 2.613, 0.668], [3.672, 4.092, 3.05], [8.545, 5.709, 5.927], [3.862, 10.227, 6.815], [5.206, 7.66, 9.613], [4.186, 4.296, 0.01], [7.432, 3.05, 6.415], [1.268, 10.082, 8.409], [9.862, 2.647, 4.162], [3.627, 1.299, 8.691], [0.976, 2.935, 1.968], [4.919, 6.607, 1.3], [9.919, 3.47, 6.93], [6.29, 3.431, 4.253], [3.775, 8.441, 4.23], [7.329, 0.395, 6.718], [0.206, 0.607, 10.778], [10.371, 7.641, 2.696], [8.451, 3.115, 9.163], [7.545, 7.703, 2.277], [6.007, 5.188, 6.284], [5.508, 6.084, 3.934], [2.106, 5.718, 0.882], [5.385, 9.176, 1.761], [9.443, 9.353, 7.969], [9.761, 0.069, 5.66], [6.832, 8.833, 4.757], [2.888, 2.12, 0.389], [7.525, 0.883, 3.853], [2.95, 8.332, 0.641], [7.437, 6.06, 0.148], [4.108, 7.486, 6.731], [1.983, 7.169, 9.297], [1.802, 2.314, 7.352], [7.871, 9.037, 10.747], [6.023, 2.217, 8.569], [9.259, 1.853, 1.727], [1.658, 8.008, 6.664], [2.858, 5.252, 5.585], [1.771, 9.886, 5.226], [0.226, 5.91, 5.786], [10.368, 8.661, 10.683]], "Sr": [[5.575, 10.291, 8.516], [7.022, 0.44, 1.428], [0.181, 5.698, 10.279], [1.11, 3.58, 5.041], [6.255, 4.619, 1.943], [2.088, 7.142, 2.901]], "Ti": [[8.003, 4.88, 9.688], [9.132, 8.475, 1.666], [6.551, 1.658, 5.129]]}}, "run_times": ["melt and quench on the learned potential PET-MAD-S 1.6 (with VASP's single points, to correct its pressure), 6 runs (98 to 103 atoms): 4,542 to 9,160 s each on 4 vCPUs (AMD EPYC, Intel Xeon).", "r²SCAN+rVV10 relaxation in VASP, 6 runs (98 to 103 atoms): 300 to 885 s each on 16 vCPUs (AMD EPYC, Intel Xeon).", "r²SCAN response to a field in VASP, 4 runs (98 to 103 atoms): 699 to 2,618 s each on 16 vCPUs (AMD EPYC, Intel Xeon).", "r²SCAN+rVV10 force constants in VASP, 4 runs (98 to 103 atoms): 617 to 1,974 s each on 16 vCPUs (AMD EPYC, Intel Xeon).", "r²SCAN+rVV10 elastic constants in VASP, 6 runs (98 to 103 atoms): 736 to 2,396 s each on 16 vCPUs (AMD EPYC, Intel Xeon).", "HSE06 levels in VASP, 4 runs (98 to 103 atoms): 155 to 328 s each on 16 vCPUs (AMD EPYC, Intel Xeon).", "r²SCAN optical spectrum in VASP, 4 runs (98 to 103 atoms): 483 to 998 s each on 16 vCPUs (AMD EPYC, Intel Xeon)."]}